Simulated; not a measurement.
{"material": "amorphous SiO₂/largely crystalline HfO₂ with an oxide layer of 50% Gd and 50% La", "family": "dipole layers between amorphous silica and largely crystalline hafnia", "design": {"dopant": "La", "codopant": "Gd", "share": 50}, "added_cations_1e14_per_cm2": {"Gd": 3.63, "La": 3.63}, "method": "Learned potentials made this structure. NEP89 quenched the two films, and PET-MAD relaxed them, and then, with every mass set to 25 u, melted the middle of the stack at 5000 K, held it at 3200 K for 4.5 ps, cooled it to 1400 K in 9 ps and then to 100 K, and relaxed it. r²SCAN in VASP at 420 eV (PAW, Γ point, dipole correction) then relaxed it for up to 12 steps, towards 0.12 eV/Å. Atoms tagged 0 stayed where the potentials put them, and those tagged 2 moved as one body. A threshold shift is the vacuum step of a blank, which is the same stack with a layer of HfO₂, less this stack's. The learned potential is poor for open 4f shells, so it melted Y in place of Gd, and only the DFT relaxation tells the two apart. There Gd is trivalent, with its 4f electrons held in the core, so their levels are left out of the gap. Our DFT code has no PAW file of Eu, Gd or Yb with 4f in the core, so VASP calculated these cells. The undoped ones are our DFT code's.", "check_against_measurements": "This method missed its check: for six elements, differences between mean shifts were 0.32 V off, where 0.25 was allowed and predicting no change gives 0.44. That supports a large change's direction, and not its size. The other quantities are unchecked. Measured with Gd alone, in other stacks: about −0.35 V from a cap of unknown dose, though +0.11 V without the gate's silicon overlayer (Caraveo-Frescas et al., Applied Physics Letters, 2012).", "limits": "There is no silicon channel, gate metal or fixed charge, and the layer was put at the interface by hand. The potentials have no explicit long-range electrostatics. PET-MAD's energies favour large dipoles more than r²SCAN's do, so it probably exaggerates differences between layers. The slab's free faces can set its gap. The melt's height is fixed by an assumed volume for each oxide, which the added thickness mostly repeats.", "note": "This is one small glass. Its step scatters from glass to glass by 0.6 to 1.2 V, depending on the layer, so only the mean of many is a prediction. A state's shares are of its weight inside VASP's PAW spheres, and another division would give other shares.", "zero_of_the_shifts": "The blank only adds HfO₂ to HfO₂, which should shift nothing, yet its vacuum step lies 0.26 ± 0.05 V from that of the stack with no layer, for an unknown cause. So the zero of these shifts is unsure by about that much, and those from the blank were mostly more negative than the measured ones.", "threshold_shift_of_all_cells_V": {"mean": -0.617, "standard_error": 0.077, "cells": 128, "mean_from_the_stack_with_no_layer": -0.352}, "r2SCAN": {"vacuum_step_hafnia_less_silica_eV": -0.719, "slab_gap_eV": 4.282, "highest_filled_state_shares": {"O": 0.88, "Si": 0.0, "Hf": 0.07, "La": 0.01, "Gd": 0.03}, "lowest_empty_state_shares": {"O": 0.12, "Si": 0.01, "Hf": 0.15, "La": 0.38, "Gd": 0.34}, "threshold_shift_V": -1.177, "largest_force_left_eV_per_angstrom": 0.351, "dopants": {"Gd": {"effective_coordination_number": 5.37, "oxygen_bond_angstrom": 2.295, "share_of_its_oxygens_on_Si": 0.45, "share_of_its_oxygens_on_Hf": 0.55}, "La": {"effective_coordination_number": 5.66, "oxygen_bond_angstrom": 2.442, "share_of_its_oxygens_on_Si": 0.39, "share_of_its_oxygens_on_Hf": 0.65}}, "Si_O_Si_bridges": 41, "oxygens_on_one_Si": 15, "O_O_bonds": 0}, "structure_from_the_learned_potentials": {"cell_angstrom": [10.5, 10.5, 29.0], "elements": "O O O O Si Si O Si Si Si Si O O Si O O O O Si O O O Si O O O Si Si O Si Si Si Si O O O O Si O O O Si O Si O O O O Si O O O O O O Si Si O Si O O O O O Si O O O O Si O O Hf O O O O O O O O O O O O O O Hf O Hf O Hf O O Hf O O O O O Hf Hf O Hf O O O O O Hf O Hf Hf Hf O Hf O Hf O Hf O O O O O O Hf Hf Hf O Hf O O O Hf Hf Hf O O O O Hf Hf O La O O Gd O O O La O La O O O Gd Gd O Gd O O La", "tags": "11100110101111110100100100100100010101110111101110000011010011101010010111211112112221122211221212112121222222211222121212121112221211212112111211111111111111111111", "positions_angstrom": [[1.578, 2.908, 10.277], [0.74, 7.657, 18.0], [1.566, 4.69, 13.722], [1.158, 9.436, 7.207], [10.282, 9.322, 8.014], [7.869, 4.504, 13.836], [6.183, 10.034, 12.69], [3.871, 9.848, 6.522], [3.066, 4.133, 13.432], [7.702, 5.45, 6.473], [4.002, 0.182, 9.432], [4.069, 6.868, 10.686], [1.21, 5.463, 11.049], [6.21, 8.581, 13.454], [6.2, 4.693, 18.136], [7.394, 7.729, 12.757], [6.388, 6.367, 6.274], [10.062, 8.711, 12.09], [8.786, 3.986, 8.866], [4.925, 8.612, 6.352], [10.284, 4.476, 9.104], [4.45, 1.598, 8.843], [5.206, 7.167, 7.035], [9.027, 1.675, 12.036], [5.641, 7.363, 8.6], [8.546, 9.056, 5.434], [7.356, 5.775, 18.845], [4.771, 2.083, 7.33], [7.656, 3.997, 5.739], [1.235, 4.471, 9.808], [1.164, 9.407, 5.596], [3.706, 4.853, 7.93], [9.131, 0.048, 5.837], [4.862, 4.916, 9.093], [3.899, 6.18, 6.994], [8.105, 3.547, 10.264], [9.299, 10.493, 7.466], [7.764, 6.56, 11.69], [6.629, 1.521, 11.021], [5.866, 2.313, 16.839], [9.624, 7.906, 7.553], [9.239, 8.732, 10.705], [2.334, 7.595, 12.597], [7.8, 2.557, 11.544], [5.253, 9.943, 10.19], [0.422, 7.996, 5.188], [2.995, 0.632, 10.664], [4.8, 7.927, 12.963], [5.308, 6.306, 9.802], [3.931, 3.467, 7.098], [6.352, 2.299, 7.198], [4.395, 0.877, 6.287], [0.125, 0.099, 5.13], [2.744, 9.601, 5.337], [5.459, 9.674, 18.996], [2.224, 1.944, 11.408], [9.46, 7.758, 5.918], [7.896, 9.66, 10.698], [7.792, 2.586, 6.544], [8.871, 6.288, 5.697], [6.493, 6.026, 10.879], [8.806, 7.157, 10.583], [6.31, 8.594, 15.06], [8.246, 1.367, 5.554], [6.513, 10.426, 11.122], [8.867, 2.793, 7.755], [3.787, 3.691, 14.84], [2.251, 5.004, 8.629], [7.91, 5.144, 8.079], [3.736, 6.886, 12.265], [3.472, 9.816, 8.11], [10.302, 9.29, 9.616], [3.969, 2.171, 16.228], [5.964, 6.177, 19.878], [1.49, 9.569, 23.867], [3.459, 4.174, 18.141], [0.282, 9.395, 20.09], [0.384, 6.149, 19.915], [2.187, 6.035, 16.517], [6.733, 6.07, 23.87], [1.104, 9.524, 14.487], [3.256, 2.588, 20.223], [1.805, 7.818, 22.05], [9.548, 9.574, 23.817], [9.544, 6.078, 23.825], [2.054, 9.684, 16.861], [8.367, 2.55, 20.204], [5.585, 0.821, 23.438], [4.335, 4.328, 21.857], [8.177, 6.074, 22.348], [3.462, 8.03, 15.311], [4.798, 7.817, 19.581], [4.335, 0.821, 21.852], [7.061, 4.323, 22.054], [4.693, 4.35, 19.704], [7.06, 0.822, 22.054], [3.338, 5.954, 20.15], [4.291, 6.081, 23.815], [8.378, 6.012, 20.205], [1.815, 2.43, 16.521], [5.589, 4.322, 23.442], [1.92, 2.578, 18.637], [7.059, 7.823, 22.056], [1.951, 6.052, 18.604], [1.808, 0.821, 22.05], [9.587, 0.822, 21.864], [9.547, 2.572, 23.819], [6.734, 9.573, 23.87], [1.806, 4.325, 22.044], [2.923, 9.57, 22.334], [4.292, 9.573, 23.807], [4.605, 0.828, 19.78], [9.611, 0.801, 19.746], [0.342, 0.82, 23.445], [9.586, 4.325, 21.865], [5.585, 7.822, 23.442], [10.364, 6.984, 15.091], [0.343, 4.321, 23.446], [8.341, 9.602, 20.183], [0.34, 7.819, 23.448], [3.189, 9.765, 20.238], [1.489, 6.067, 23.868], [3.123, 7.87, 18.513], [1.49, 2.574, 23.861], [3.593, 1.134, 18.063], [0.418, 2.601, 20.051], [7.258, 2.774, 18.239], [2.926, 6.072, 22.337], [8.175, 9.572, 22.346], [4.292, 2.573, 23.806], [9.895, 4.343, 19.822], [6.734, 2.572, 23.866], [8.512, 4.471, 18.305], [0.873, 0.78, 18.551], [8.177, 2.572, 22.344], [9.462, 7.965, 19.454], [2.924, 2.574, 22.332], [0.82, 4.306, 18.231], [8.0, 7.056, 18.019], [9.588, 7.819, 21.864], [8.938, 10.04, 14.931], [1.769, 9.41, 18.834], [1.53, 7.933, 15.931], [4.334, 7.821, 21.854], [10.406, 0.539, 16.379], [5.309, 7.396, 17.544], [1.399, 1.085, 12.506], [0.414, 6.515, 12.687], [8.783, 1.495, 17.917], [4.097, 0.52, 15.209], [5.778, 2.505, 19.637], [4.864, 5.897, 15.916], [9.067, 3.886, 14.709], [2.998, 9.873, 13.427], [3.958, 5.445, 12.978], [6.826, 5.394, 14.687], [9.427, 9.259, 17.6], [8.468, 8.171, 15.984], [4.513, 9.328, 16.703], [8.626, 5.542, 12.64], [9.974, 0.101, 13.108], [3.189, 2.92, 12.334], [7.189, 3.448, 12.779], [0.473, 4.475, 15.813]]}, "structure_after_r2SCAN": {"cell_angstrom": [10.5, 10.5, 29.0], "elements": "O O O O Si Si O Si Si Si Si O O Si O O O O Si O O O Si O O O Si Si O Si Si Si Si O O O O Si O O O Si O Si O O O O Si O O O O O O Si Si O Si O O O O O Si O O O O Si O O Hf O O O O O O O O O O O O O O Hf O Hf O Hf O O Hf O O O O O Hf Hf O Hf O O O O O Hf O Hf Hf Hf O Hf O Hf O Hf O O O O O O Hf Hf Hf O Hf O O O Hf Hf Hf O O O O Hf Hf O La O O Gd O O O La O La O O O Gd Gd O Gd O O La", "tags": "11100110101111110100100100100100010101110111101110000011010011101010010111211112112221122211221212112121222222211222121212121112221211212112111211111111111111111111", "positions_angstrom": [[1.579, 2.873, 10.191], [0.857, 7.754, 17.856], [1.633, 4.684, 13.66], [1.158, 9.436, 7.207], [10.282, 9.322, 8.014], [7.87, 4.544, 13.771], [6.207, 10.088, 12.643], [3.871, 9.848, 6.522], [3.134, 4.165, 13.325], [7.702, 5.45, 6.473], [4.011, 0.176, 9.422], [4.006, 6.893, 10.596], [1.246, 5.411, 11.042], [6.205, 8.619, 13.361], [6.34, 4.754, 17.956], [7.396, 7.758, 12.693], [6.388, 6.367, 6.274], [10.02, 8.624, 12.032], [8.786, 3.986, 8.866], [4.925, 8.612, 6.352], [10.279, 4.47, 9.106], [4.45, 1.598, 8.843], [5.206, 7.167, 7.035], [9.041, 1.795, 11.961], [5.641, 7.363, 8.6], [8.546, 9.056, 5.434], [7.479, 5.853, 18.653], [4.771, 2.083, 7.33], [7.656, 3.997, 5.739], [1.239, 4.45, 9.785], [1.164, 9.407, 5.596], [3.706, 4.853, 7.93], [9.131, 0.048, 5.837], [4.865, 4.905, 9.083], [3.899, 6.18, 6.994], [8.048, 3.612, 10.24], [9.299, 10.493, 7.466], [7.731, 6.572, 11.631], [6.621, 1.561, 10.974], [5.983, 2.36, 16.655], [9.624, 7.906, 7.553], [9.207, 8.703, 10.648], [2.326, 7.633, 12.537], [7.764, 2.616, 11.512], [5.282, 9.95, 10.151], [0.422, 7.996, 5.188], [3.008, 0.621, 10.659], [4.805, 7.999, 12.813], [5.278, 6.306, 9.785], [3.931, 3.467, 7.098], [6.352, 2.299, 7.198], [4.395, 0.877, 6.287], [0.125, 0.099, 5.13], [2.744, 9.601, 5.337], [5.562, 9.718, 18.841], [2.243, 1.968, 11.353], [9.46, 7.758, 5.918], [7.928, 9.719, 10.68], [7.792, 2.586, 6.544], [8.871, 6.288, 5.697], [6.423, 6.033, 10.894], [8.7, 7.167, 10.458], [6.293, 8.621, 14.961], [8.246, 1.367, 5.554], [6.527, 10.47, 11.078], [8.867, 2.793, 7.755], [3.908, 3.723, 14.695], [2.251, 5.004, 8.629], [7.91, 5.144, 8.079], [3.724, 6.937, 12.181], [3.472, 9.816, 8.11], [10.301, 9.292, 9.609], [4.089, 2.219, 16.064], [6.105, 6.228, 19.707], [1.622, 9.667, 23.635], [3.636, 4.216, 17.898], [0.393, 9.498, 19.888], [0.501, 6.236, 19.735], [2.251, 6.114, 16.375], [6.865, 6.169, 23.638], [1.097, 9.526, 14.351], [3.387, 2.682, 20.003], [1.937, 7.917, 21.818], [9.68, 9.672, 23.585], [9.676, 6.176, 23.592], [2.126, 9.758, 16.668], [8.49, 2.665, 19.977], [5.717, 0.919, 23.206], [4.467, 4.426, 21.625], [8.309, 6.172, 22.116], [3.498, 8.089, 15.162], [4.926, 7.846, 19.391], [4.467, 0.919, 21.62], [7.192, 4.421, 21.822], [4.823, 4.398, 19.489], [7.191, 0.92, 21.822], [3.484, 6.029, 19.922], [4.423, 6.179, 23.583], [8.514, 6.072, 19.998], [1.91, 2.511, 16.346], [5.721, 4.421, 23.21], [2.04, 2.646, 18.442], [7.191, 7.921, 21.824], [2.059, 6.164, 18.443], [1.94, 0.919, 21.818], [9.719, 0.921, 21.632], [9.679, 2.67, 23.587], [6.866, 9.671, 23.638], [1.937, 4.423, 21.812], [3.055, 9.668, 22.102], [4.424, 9.672, 23.575], [4.734, 0.894, 19.57], [9.74, 0.9, 19.538], [0.474, 0.919, 23.213], [9.718, 4.423, 21.633], [5.716, 7.92, 23.21], [10.416, 6.99, 15.002], [0.475, 4.42, 23.213], [8.47, 9.705, 19.962], [0.472, 7.918, 23.216], [3.275, 9.917, 20.033], [1.621, 6.166, 23.636], [3.231, 7.979, 18.348], [1.622, 2.673, 23.629], [3.703, 1.188, 17.864], [0.539, 2.683, 19.851], [7.379, 2.856, 18.024], [3.057, 6.171, 22.104], [8.307, 9.671, 22.114], [4.424, 2.672, 23.574], [10.017, 4.42, 19.613], [6.865, 2.67, 23.634], [8.658, 4.559, 18.071], [0.98, 0.87, 18.359], [8.309, 2.67, 22.112], [9.601, 8.059, 19.273], [3.056, 2.672, 22.1], [0.978, 4.395, 18.093], [8.111, 7.158, 17.864], [9.719, 7.918, 21.632], [8.958, 10.098, 14.769], [1.881, 9.524, 18.645], [1.582, 8.003, 15.795], [4.466, 7.919, 21.622], [10.49, 0.603, 16.184], [5.406, 7.396, 17.411], [1.414, 1.158, 12.482], [0.415, 6.511, 12.66], [8.914, 1.584, 17.718], [4.159, 0.582, 15.034], [5.901, 2.566, 19.414], [4.872, 5.907, 15.801], [9.098, 3.961, 14.622], [3.018, 9.931, 13.32], [3.993, 5.5, 12.881], [6.854, 5.467, 14.61], [9.578, 9.318, 17.385], [8.488, 8.215, 15.817], [4.596, 9.394, 16.574], [8.611, 5.558, 12.555], [9.947, 0.118, 12.933], [3.236, 2.969, 12.21], [7.142, 3.485, 12.752], [0.539, 4.515, 15.72]]}, "run_times": ["melt and quench of 2 cells with the learned potential PET-MAD, 64 runs (164 atoms): 2,233 to 5,214 s each on 4 vCPUs (AMD EPYC, Intel Xeon).", "r²SCAN relaxation in VASP, 128 runs (164 atoms): 1,324 to 6,794 s each on 16 vCPUs (AMD EPYC, Intel Xeon).", "HSE06 single point in VASP, 4 runs (164 atoms): 1,535 to 2,508 s each on 16 vCPUs (AMD EPYC)."]}